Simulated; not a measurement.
{"formula": "VTeI", "space_group": "P2_1/m", "property": "magnetic ordering temperature, exchange couplings and magnons", "method": {"name": "r²SCAN+rVV10 fit to collinear orders' energies, with a classical Monte Carlo", "program": "The DFT code and UppASD 6.0.2", "known_error": "On insulators in our tests, it came within a quarter of the measured ordering temperature for 8 of 17, and was mostly too high."}, "notes": ["The couplings are from the energies of collinear orders, with the relaxed crystal held. 21 runs were made, in cells of up to 24 atoms. The k-meshes have 30 to 108 points.", "The Curie–Weiss temperature is much rougher than an ordering temperature, and can have the wrong sign where couplings compete.", "A coupling's neighbours are the number of such pairs that an atom of its first site has, on average.", "The model lacks the coupling between spins two steps apart along a row of neighbours that repeats every 3.93 Å. Where other fits of ours had such a coupling, it made 23 of 149 otherwise stable orders unstable, so a spiral isn't ruled out for the crystal.", "With the same couplings, quantum spins S would have mean-field and Curie–Weiss temperatures (S + 1)/S times as large as these classical ones.", "The values leave out spin–orbit coupling.", "The remaining notes are on the crystal's structure and ground state.", "Without a U, the gap in r²SCAN+rVV10 of a compound with moments on an open d shell can be several times too narrow.", "r²SCAN+rVV10 can choose the wrong magnetic order, or give one to a crystal that really has none."], "caution": "Some of these results are doubtful; see the notes after them.", "structure": {"cell": {"a": 6.608, "b": 3.934, "c": 6.716, "beta": 90.68}, "sites": [["V", "2e", 0.2057, 0.25, 0.4987], ["Te", "2e", 0.9129, 0.25, 0.7593], ["I", "2e", 0.5816, 0.25, 0.2745]], "relaxed_in": "r²SCAN+rVV10", "starting_structure": "a calculated one from the Alexandria database"}, "values": {"curie_temperature_K": 424, "mean_field_temperature_K": 1340, "curie_weiss_temperature_K": 1340, "model_keeps_the_order": true, "magnon_bandwidth_meV": 635, "spin_wave_stiffness_meV_Å2": 281, "exchange_stiffness_pJ_per_m": 2.6, "mean_spins_with_what_they_induce_μB": {"V": 2.0}, "chief_couplings": [{"pair": "V–V", "distance_Å": 3.36, "neighbours": 2, "J_meV": 140.0}, {"pair": "V–V", "distance_Å": 3.93, "neighbours": 2, "J_meV": 14.1}, {"pair": "V–V", "distance_Å": 4.36, "neighbours": 2, "J_meV": 4.5}, {"pair": "V–V", "distance_Å": 6.5, "neighbours": 2, "J_meV": 12.1}, {"pair": "V–V", "distance_Å": 7.46, "neighbours": 2, "J_meV": 2.2}]}, "ground_state": {"method": "r²SCAN+rVV10", "program": "dft", "energy_above_hull_meV_per_atom": 58, "magnetic_order": "ferromagnetic"}, "notes_on_the_results": {"notes": ["They are fitted to E = −Σ J e·e over pairs of unit vectors, so a positive J favours parallel spins. There are 8 couplings, out to 7.5 Å, which take in those of longer bonds. Of the couplings, 3 are too small to tell from none, and taken as none. The fit misses the energies by 2.8 meV per spin, where those energies span 320 meV per spin. With only 7 of the couplings it misses by 3.6, so the others may be standing in for something else, and the results are rough.", "All of one atom's couplings add up to: V +346 meV.", "In the model this order is stable against every small turn, so no spiral, canting or other order lies lower.", "In one direction its order has next to no stiffness, since its layers or chains are hardly coupled or since couplings cancel, and a lone layer or chain of such spins never quite orders. So the Monte Carlo's figure is only an estimate: the temperature at which the order spreads across the finite sample that was simulated, or across one of its layers. Whether and where the real crystal orders would depend on its anisotropy and on quantum fluctuations, which are left out.", "The magnons are from linear spin-wave theory without anisotropy. Their stiffness is the geometric mean of three principal values that run from 97 to 1200 meV Å²."]}, "run_times": {"this_property": ["r²SCAN+rVV10 single point, 2 runs (6 atoms, 108 k-points, spin-polarised): 24 to 41 s each on 4 vCPUs (Intel Xeon).", "r²SCAN+rVV10 single point, 19 runs (spin-polarised): from 6 s (12 atoms, 50 k-points) to 67 s (24 atoms, 30 k-points) on 16 vCPUs, summing to 5.1 min.", "UppASD, classical Heisenberg Monte Carlo temperature scan with the model's ground state and spin waves (2 spins and 10 couplings per cell, supercells of some thousands of spins): 29 s on 16 vCPUs (AMD EPYC).", "Together these used 93 vCPU-minutes."]}}